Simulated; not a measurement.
{"material": "Cu(111) on ReB₂(10−10) (rhenium diboride structure)", "family": "metal films on borides", "design": {"metal": "Cu(111)", "substrate": "ReB2(10-10)"}, "interface": "Cu(111) on ReB₂(10−10) (rhenium diboride structure)", "metal_structure": "fcc", "model": "A clean film on a clean face, at 0 K. It is strained to a common cell with at least six of its atoms to a layer, and never to a smaller one or a multiple of that, even where the two lattices match, so it usually meets the face at many different sites. The work of adhesion is the work to part them, or twice the metal's surface energy if that is less. The contact angle follows from it by the Young–Dupré equation.", "method": "r²SCAN+rVV10 with PAW at 450 eV, in the DFT code. The learned potential PET-MAD searched for the face's reconstruction and the film's placing, and DFT relaxed the lowest that it found, with the ceramic's lower half held and the film's outer layers rigid. There is no dipole correction. Each material's crystal and surface energy, and an insulator's band edges, were calculated once beforehand, and aren't among this design's timed runs.", "check_against_measurements": {"summary": "The work of adhesion was compared with published wetting, mostly read at second hand (Samsonov 1973, Passerone 2006 and 2007, and others). Nearly all is of liquid drops, whose works were divided by 0.78, the median ratio of the liquids' measured tensions to the calculated surface energies. On 18 pairs, changes were 1.21 J/m² off, against 1.36 for predicting none. All 18 were calculated to wet fully, though 13 were measured at over 90°, perhaps on oxidised faces. Each value is then twice the metal's surface energy, whatever the substrate. With one disputed pair, Cu on TiB₂, the method is no better than predicting no change. The height is unchecked. Those pairs are all on TiB₂, ZrB₂ and HfB₂, so the other borides are unchecked, as are films of Sb, Bi and compounds.", "properties": {"work of adhesion": {"bar": "missed, with an error in a change of 1.21 J/m² where at most 0.45 was allowed, and 55% of signs right where 80% were needed", "least_change_taken_as_resolved": "1.3 J/m²"}}}, "work_of_adhesion_J_per_m2": 3.71, "work_to_part_J_per_m2": 3.89, "work_to_part_before_sides_relax_J_per_m2": 4.23, "work_to_part_by_PET_MAD_J_per_m2": 3.29, "given_back_as_sides_relax_J_per_m2": {"film": 0.18, "ceramic": 0.16}, "contact_angle_degrees": 0, "metal_surface_energy_J_per_m2": 1.85, "ceramic_surface_energy_mean_of_both_faces_J_per_m2": 3.74, "first_layer_above_highest_ceramic_atom_angstrom": 1.88, "first_layer_to_nearest_ceramic_atom": {"Cu–Re": {"least_angstrom": 2.45, "mean_angstrom": 2.74, "film_atoms": 12, "film_atoms_near_the_least": 7, "near_means_within_angstrom": 0.35}, "Cu–B": {"least_angstrom": 2.07, "mean_angstrom": 2.41, "film_atoms": 12, "film_atoms_near_the_least": 8, "near_means_within_angstrom": 0.35}}, "in_the_top_angstrom_of_a_cell_of_the_bare_face": "2 Re and 4 B", "area_angstrom2": 64.8, "film_principal_strains": [-0.0035, -0.0128], "angle_as_laid_between_film_shortest_in_plane_bond_and_face_shortest_repeat_degrees": 29.8, "k_mesh": [4, 3, 1], "crystals": ["ReB₂ is indexed in P63/mmc, with a = 2.897 Å, c = 7.457 Å, as DFT relaxed it. It started from the Crystallography Open Database's entry 2310090, which PET-MAD relaxed first."], "structure_relaxed_by_PET_MAD": {"cell_angstrom": [[0.0, 7.457, 0.0], [-8.692, 0.0, 0.0], [0.0, 0.0, 27.42]], "elements": ["Re", "Re", "Re", "B", "B", "B", "B", "B", "B", "Re", "Re", "Re", "B", "B", "B", "B", "B", "B", "Re", "Re", "Re", "B", "B", "B", "B", "B", "B", "Re", "Re", "Re", "B", "B", "B", "B", "B", "B", "Re", "Re", "Re", "B", "B", "B", "B", "B", "B", "Re", "Re", "Re", "B", "B", "B", "B", "B", "B", "Re", "Re", "Re", "B", "B", "B", "B", "B", "B", "Re", "Re", "Re", "B", "B", "B", "B", "B", "B", "Cu", "Cu", "Cu", "Cu", "Cu", "Cu", "Cu", "Cu", "Cu", "Cu", "Cu", "Cu", "Cu", "Cu", "Cu", "Cu", "Cu", "Cu", "Cu", "Cu", "Cu", "Cu", "Cu", "Cu", "Cu", "Cu", "Cu", "Cu", "Cu", "Cu", "Cu", "Cu", "Cu", "Cu", "Cu", "Cu", "Cu", "Cu", "Cu", "Cu", "Cu", "Cu", "Cu", "Cu", "Cu", "Cu", "Cu", "Cu"], "positions_angstrom": [[-5.793, 1.864, 5.502], [-2.896, 1.864, 5.502], [-8.69, 1.864, 5.502], [-5.793, 4.072, 5.5], [-2.896, 4.072, 5.5], [-8.69, 4.072, 5.5], [-5.793, 7.113, 5.502], [-2.896, 7.113, 5.502], [-8.69, 7.113, 5.502], [-4.345, 5.592, 6.213], [-1.448, 5.592, 6.213], [-7.242, 5.592, 6.213], [-4.345, 3.374, 6.113], [-1.447, 3.374, 6.113], [-7.242, 3.374, 6.113], [-4.345, 0.354, 6.113], [-1.447, 0.354, 6.113], [-7.242, 0.354, 6.113], [-4.346, 1.864, 7.865], [-1.448, 1.864, 7.865], [-7.243, 1.864, 7.865], [-4.346, 4.079, 7.872], [-1.448, 4.079, 7.872], [-7.243, 4.079, 7.872], [-4.346, 7.106, 7.872], [-1.448, 7.106, 7.872], [-7.243, 7.106, 7.872], [-5.794, 5.593, 8.704], [-2.897, 5.593, 8.704], [0.0, 5.593, 8.704], [-5.794, 3.37, 8.704], [-2.897, 3.37, 8.704], [0.0, 3.37, 8.704], [-5.794, 0.358, 8.704], [-2.897, 0.358, 8.704], [0.0, 0.358, 8.704], [-5.789, 1.862, 10.401], [-2.895, 1.865, 10.416], [-8.693, 1.862, 10.401], [-5.788, 4.082, 10.381], [-2.897, 4.084, 10.389], [-8.697, 4.082, 10.38], [-5.788, 7.102, 10.382], [-2.896, 7.105, 10.391], [-8.696, 7.103, 10.382], [-4.34, 5.592, 11.22], [-1.451, 5.593, 11.221], [-7.242, 5.589, 11.2], [-4.342, 3.37, 11.236], [-1.451, 3.37, 11.237], [-7.243, 3.369, 11.196], [-4.343, 0.363, 11.242], [-1.451, 0.364, 11.242], [-7.242, 0.349, 11.202], [-4.35, 1.866, 12.96], [-1.438, 1.867, 12.962], [-7.24, 1.851, 12.866], [-4.337, 4.087, 12.912], [-1.453, 4.087, 12.913], [-7.242, 4.068, 12.863], [-4.347, 7.104, 12.917], [-1.445, 7.106, 12.916], [-7.242, 7.1, 12.888], [-5.814, 5.567, 13.612], [-2.894, 5.615, 13.648], [-8.668, 5.57, 13.61], [-5.829, 3.372, 13.648], [-2.896, 3.417, 13.764], [-8.655, 3.372, 13.656], [-5.81, 0.334, 13.686], [-2.897, 0.355, 13.778], [-8.676, 0.335, 13.689], [-13.776, 8.373, 15.613], [-15.932, 9.623, 15.574], [-9.391, 8.365, 15.627], [-11.581, 9.481, 15.353], [-13.767, 10.874, 15.596], [-15.949, 12.108, 15.726], [-9.422, 10.859, 15.609], [-11.603, 11.942, 15.884], [-13.684, 5.888, 15.909], [-15.935, 7.109, 15.437], [-9.522, 5.876, 15.893], [-11.6, 7.083, 15.826], [-13.02, 7.16, 17.856], [-15.184, 8.358, 17.694], [-8.65, 7.141, 17.774], [-10.82, 8.366, 17.746], [-12.982, 9.609, 17.656], [-15.176, 10.83, 17.746], [-8.646, 9.604, 17.725], [-10.812, 10.792, 17.807], [-13.03, 12.058, 17.864], [-15.21, 5.886, 17.805], [-8.669, 12.067, 17.811], [-10.875, 5.86, 17.876], [-12.278, 5.875, 19.864], [-14.451, 7.118, 19.864], [-7.932, 5.875, 19.864], [-10.105, 7.118, 19.864], [-12.278, 8.361, 19.864], [-14.451, 9.604, 19.864], [-7.932, 8.361, 19.864], [-10.105, 9.604, 19.864], [-12.278, 10.846, 19.864], [-14.451, 12.089, 19.864], [-7.932, 10.846, 19.864], [-10.105, 12.089, 19.864], [-13.726, 8.361, 21.92], [-15.899, 9.604, 21.92], [-9.381, 8.361, 21.92], [-11.554, 9.604, 21.92], [-13.726, 10.846, 21.92], [-15.899, 12.089, 21.92], [-9.381, 10.846, 21.92], [-11.554, 12.089, 21.92], [-13.726, 5.875, 21.92], [-15.899, 7.118, 21.92], [-9.381, 5.875, 21.92], [-11.554, 7.118, 21.92]]}, "structure_relaxed_by_DFT": {"cell_angstrom": [[0.0, 7.457, 0.0], [-8.692, 0.0, 0.0], [0.0, 0.0, 27.42]], "elements": ["Re", "Re", "Re", "B", "B", "B", "B", "B", "B", "Re", "Re", "Re", "B", "B", "B", "B", "B", "B", "Re", "Re", "Re", "B", "B", "B", "B", "B", "B", "Re", "Re", "Re", "B", "B", "B", "B", "B", "B", "Re", "Re", "Re", "B", "B", "B", "B", "B", "B", "Re", "Re", "Re", "B", "B", "B", "B", "B", "B", "Re", "Re", "Re", "B", "B", "B", "B", "B", "B", "Re", "Re", "Re", "B", "B", "B", "B", "B", "B", "Cu", "Cu", "Cu", "Cu", "Cu", "Cu", "Cu", "Cu", "Cu", "Cu", "Cu", "Cu", "Cu", "Cu", "Cu", "Cu", "Cu", "Cu", "Cu", "Cu", "Cu", "Cu", "Cu", "Cu", "Cu", "Cu", "Cu", "Cu", "Cu", "Cu", "Cu", "Cu", "Cu", "Cu", "Cu", "Cu", "Cu", "Cu", "Cu", "Cu", "Cu", "Cu", "Cu", "Cu", "Cu", "Cu", "Cu", "Cu"], "positions_angstrom": [[-5.793, 1.864, 5.502], [-2.896, 1.864, 5.502], [-8.69, 1.864, 5.502], [-5.793, 4.072, 5.5], [-2.896, 4.072, 5.5], [-8.69, 4.072, 5.5], [-5.793, 7.113, 5.502], [-2.896, 7.113, 5.502], [-8.69, 7.113, 5.502], [-4.345, 5.592, 6.213], [-1.448, 5.592, 6.213], [-7.242, 5.592, 6.213], [-4.345, 3.374, 6.113], [-1.447, 3.374, 6.113], [-7.242, 3.374, 6.113], [-4.345, 0.354, 6.113], [-1.447, 0.354, 6.113], [-7.242, 0.354, 6.113], [-4.346, 1.864, 7.865], [-1.448, 1.864, 7.865], [-7.243, 1.864, 7.865], [-4.346, 4.079, 7.872], [-1.448, 4.079, 7.872], [-7.243, 4.079, 7.872], [-4.346, 7.106, 7.872], [-1.448, 7.106, 7.872], [-7.243, 7.106, 7.872], [-5.794, 5.593, 8.704], [-2.897, 5.593, 8.704], [0.0, 5.593, 8.704], [-5.794, 3.37, 8.704], [-2.897, 3.37, 8.704], [0.0, 3.37, 8.704], [-5.794, 0.358, 8.704], [-2.897, 0.358, 8.704], [0.0, 0.358, 8.704], [-5.788, 1.863, 10.418], [-2.897, 1.865, 10.433], [-8.698, 1.863, 10.417], [-5.787, 4.086, 10.38], [-2.897, 4.088, 10.391], [-8.699, 4.086, 10.38], [-5.787, 7.098, 10.382], [-2.897, 7.101, 10.391], [-8.699, 7.098, 10.382], [-4.342, 5.594, 11.234], [-1.452, 5.594, 11.234], [-7.243, 5.59, 11.206], [-4.342, 3.375, 11.238], [-1.451, 3.375, 11.238], [-7.243, 3.37, 11.198], [-4.344, 0.356, 11.242], [-1.45, 0.357, 11.242], [-7.243, 0.35, 11.199], [-4.35, 1.868, 12.936], [-1.444, 1.868, 12.938], [-7.243, 1.854, 12.866], [-4.336, 4.091, 12.924], [-1.457, 4.089, 12.924], [-7.244, 4.072, 12.87], [-4.337, 7.1, 12.925], [-1.456, 7.102, 12.925], [-7.244, 7.098, 12.89], [-5.816, 5.574, 13.613], [-2.895, 5.617, 13.659], [-8.671, 5.575, 13.61], [-5.827, 3.374, 13.648], [-2.896, 3.417, 13.763], [-8.659, 3.375, 13.654], [-5.808, 0.334, 13.665], [-2.897, 0.362, 13.773], [-8.679, 0.335, 13.669], [-13.788, 8.377, 15.575], [-15.932, 9.616, 15.559], [-9.39, 8.387, 15.587], [-11.588, 9.5, 15.363], [-13.764, 10.881, 15.578], [-15.952, 12.087, 15.696], [-9.431, 10.884, 15.588], [-11.61, 11.963, 15.876], [-13.706, 5.904, 15.909], [-15.945, 7.102, 15.459], [-9.518, 5.908, 15.888], [-11.609, 7.097, 15.803], [-13.016, 7.166, 17.838], [-15.184, 8.363, 17.69], [-8.65, 7.143, 17.76], [-10.813, 8.367, 17.728], [-12.982, 9.609, 17.644], [-15.178, 10.831, 17.732], [-8.642, 9.604, 17.704], [-10.81, 10.794, 17.787], [-13.029, 12.059, 17.846], [-15.214, 5.884, 17.789], [-8.67, 12.067, 17.783], [-10.878, 5.864, 17.852], [-12.276, 5.871, 19.836], [-14.449, 7.114, 19.836], [-7.93, 5.871, 19.836], [-10.103, 7.114, 19.836], [-12.276, 8.357, 19.836], [-14.449, 9.6, 19.836], [-7.93, 8.357, 19.836], [-10.103, 9.6, 19.836], [-12.276, 10.843, 19.836], [-14.449, 12.086, 19.836], [-7.93, 10.843, 19.836], [-10.103, 12.086, 19.836], [-13.724, 8.357, 21.892], [-15.897, 9.6, 21.892], [-9.379, 8.357, 21.892], [-11.552, 9.6, 21.892], [-13.724, 10.843, 21.892], [-15.897, 12.086, 21.892], [-9.379, 10.843, 21.892], [-11.552, 12.086, 21.892], [-13.724, 5.871, 21.892], [-15.897, 7.114, 21.892], [-9.379, 5.871, 21.892], [-11.552, 7.114, 21.892]]}, "work_of_adhesion_is_capped": "The calculated work to part is larger than the metal's own work of cohesion, so the work of adhesion is the latter. The work to part is the interface's, and a margin of under about 0.1 J/m² doesn't settle which would break first.", "run_times": ["search of a film's placings with PET-MAD (120 atoms): 78 s on 16 vCPUs (AMD EPYC).", "r²SCAN+rVV10 relaxation of a slab, 5 runs (48 to 120 atoms): 97 to 463 s each on 16 vCPUs (Intel Xeon)."]}